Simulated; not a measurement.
{"title": "Electromigration barriers: the Al adatom on Ni2Al3(0001)", "crystal": {"formula": "Ni2Al3", "structure": "D513", "space group": "P-3m1 (164)", "r²SCAN conventional cell's edges in Å, and its angles": [4.006, 4.006, 4.866, 90.0, 90.0, 120.0]}, "face": "An ideal cut, bare and relaxed, with no search for a reconstruction or segregation. It has Al outermost. Of this plane's 5 ideal cuts it's the lowest in r²SCAN, at the exact composition. Those cuts are all between whole layers. A face with only part of its top layer wasn't among them, and can be lower.", "method": "Plane-wave PAW DFT, in a periodic slab of 90 atoms, 8.2 Å thick, with its lowest layers held, about 15 Å of vacuum and a dipole correction, at the perfect crystal's lattice at 0 K, with no spin–orbit coupling or zero-point energy. The learned potential PET-MAD proposed the starting structures, and gives none of the values. Structures and vibrations are r²SCAN's, without spin, with 0.25 eV of Gaussian smearing and k-points about 0.26 Å⁻¹ apart. Energies are single points on an interpolated mesh that is twice as fine, extrapolated from 0.15 eV of smearing to none, each with a search for lower electronic and magnetic states at 0.30 Å⁻¹. PBEsol and RPBE take those structures, scaled to their own volumes of the crystal. The smooth cutoff's middle is 480 eV in r²SCAN and 360 eV in the others.", "lab_check": "This method missed its lab check. The main method differed from 11 measured barriers of a metal's own adatom, on faces of Al, Cu, Ir, Rh and W, by 22% on average (9 too high), and gave no value for 1 more. Our limit for passing is 20%. Vacancies, formation energies and compounds' faces are unchecked.", "our_tests": "In r²SCAN, on pure metals, larger slabs moved 47 defects' easiest barriers on average by 5% of their mean size (0.29 eV at most, and 8 by over 10%), their formation energies by 10% (0.22 eV, and 22), and 39 activation energies by 4% (0.28 eV, and 7). Denser k-points moved barriers and activation energies by under 1% on average, and δD's prefactor by up to twofold. Compounds' faces weren't tested so. A search can miss a lower form or route. ", "about": "As this defect travels it carries 1 Al atom with it. A migration barrier is the highest saddle of the lowest route found on which the defect advances without end, over the lowest form that has the same atoms, which needn't lie on that route. How much it carries depends on its number too, so the activation energy adds its formation energy, with atoms taken from or given to the bulk. That is an effective energy at 300 °C, with the chemical potentials that the bulk's single defects set at the exact composition. δD is its number per area in equilibrium, with its vibrations' entropy, times its diffusion coefficient and an atom's volume, on a terrace with no steps or thermal expansion. Neither δD nor the activation energy is given where it forms for under 0.15 eV in this slab, since a face with so cheap a defect wouldn't stay as it was cut. Rates are from classical harmonic transition-state theory, with the forms in equilibrium with each other, and are poor for barriers under about 0.15 eV. All methods use r²SCAN's vibrations of all the free atoms, in which any mode under 0.9 THz counts as that, but for a saddle's unstable one. Diffusion is that of a walk on the listed hops. A hop with no prefactor of its own takes that of r²SCAN's limiting one, and a form with no vibrations of its own takes the entropy of r²SCAN's lowest. The walk's count of parallel paths can be threefold off. The temperatures stand for a working chip, an accelerated test and the hottest step in making its wiring, at zero pressure. The current's force isn't calculated here. Lengths are in Å, volumes in Å³, charges in e and moments in μB. Directions have three indices. Bader charges are rough, and are left out where the program found their basins unstable.", "search": {"about": "The potential tried the extra atom's hops, alone and in exchange with a neighbour. The defect could have at most two further misplaced atoms or empty sites, within about 5 Å, and no deeper than 1.6 Å. It sought no saddle over 7 eV. r²SCAN screened the likely hops by single points, and refined the lowest routes by climbing-image elastic bands.", "on the potential": {"forms": 3, "elastic bands": 17}, "in r²SCAN": {"single points": 7, "relaxations": 2, "elastic bands": 3}}, "effective formation energy of its lowest form, eV": {"r²SCAN": -0.09, "PBEsol": -0.06, "RPBE": -0.03, "spread": "0.06 eV, or 94% of their mean size"}, "supercell": [[-6.009, 10.4079, 0.0], [-12.018, 0.0, 0.0], [0.0, 0.0, 23.0]], "top layers of the clean face, in r²SCAN": {"Al": {"mean Bader charge": 1.61}, "Ni": {"mean Bader charge": -2.42}}, "forms, with energies over each method's lowest": [{"form": 1, "energy, eV": {"r²SCAN": 0.0, "PBEsol": 0.0, "RPBE": 0.0}, "in r²SCAN": {"parts": [{"part": "Al adatom", "height over the top": 0.64, "straight beneath": "Al, 2.7 down", "neighbours": {"Al": "3 at 2.60, 1 at 2.66", "Ni": "3 at 2.62"}}], "structure": {"elements, in order": "Al18Ni18Al37Ni18", "positions": [[-10.015, 8.095, 6.5], [-12.018, 6.9386, 8.2115], [-8.012, 4.6257, 6.5], [-10.015, 3.4693, 8.2115], [-6.009, 8.095, 6.5], [-8.012, 6.9386, 8.2115], [-6.009, 1.1564, 6.5], [-8.012, 0.0, 8.2115], [-4.006, 4.6257, 6.5], [-6.009, 3.4693, 8.2115], [-14.021, 8.095, 6.5], [-4.006, 6.9386, 8.2115], [-2.003, 1.1564, 6.5], [-4.006, 0.0, 8.2115], [-12.018, 4.6257, 6.5], [-2.003, 3.4693, 8.2115], [-10.015, 1.1564, 6.5], [0.0, 0.0, 8.2115], [-8.012, 9.2515, 7.5003], [-10.015, 8.095, 8.9226], [-6.009, 5.7822, 7.5003], [-8.012, 4.6257, 8.9226], [-16.024, 9.2515, 7.5003], [-6.009, 8.095, 8.9226], [-4.006, 2.3129, 7.5003], [-6.009, 1.1564, 8.9226], [-14.021, 5.7822, 7.5003], [-4.006, 4.6257, 8.9226], [-12.018, 9.2515, 7.5003], [-14.021, 8.095, 8.9226], [-12.018, 2.3129, 7.5003], [-2.003, 1.1564, 8.9226], [-10.015, 5.7822, 7.5003], [-12.018, 4.6257, 8.9226], [-8.012, 2.3129, 7.5003], [-10.015, 1.1564, 8.9226], [-8.012, 9.2503, 9.89], [-10.0162, 8.0958, 11.3548], [-12.0301, 6.9385, 13.106], [-8.0121, 9.2506, 14.6736], [-6.01, 5.7828, 9.89], [-8.0119, 4.6243, 11.3548], [-10.0212, 3.459, 13.1058], [-6.0096, 5.7828, 14.6735], [-16.0098, 9.2596, 9.901], [-6.0077, 8.0959, 11.3548], [-8.0119, 6.9387, 13.0711], [-16.2096, 9.144, 14.7382], [-4.004, 2.314, 9.8885], [-5.961, 1.1841, 11.3677], [-8.0121, 0.0, 12.6735], [-3.9959, 2.3186, 14.6818], [-14.021, 5.7798, 9.8885], [-4.0177, 4.6325, 11.3706], [-6.0027, 3.4589, 13.1061], [-14.0211, 5.7706, 14.6816], [-12.0321, 9.2596, 9.901], [-14.0209, 8.0397, 11.3677], [-3.9938, 6.9385, 13.1056], [-11.8322, 9.1444, 14.7375], [-12.02, 2.3141, 9.8885], [-2.0029, 1.143, 11.3707], [-4.012, 0.0107, 13.106], [-12.0283, 2.3191, 14.6816], [-10.014, 5.7828, 9.89], [-12.0063, 4.6325, 11.3706], [-2.003, 3.4694, 13.1294], [-10.0141, 5.7827, 14.6735], [-8.012, 2.2965, 9.901], [-10.063, 1.1841, 11.3676], [0.006, 0.0106, 13.1062], [-8.012, 2.5275, 14.738], [4.0058, 0.0004, 15.3286], [-8.0119, 9.252, 12.3062], [-9.9873, 8.0791, 13.7754], [-6.0085, 5.782, 12.3062], [-8.0119, 4.6578, 13.7753], [-16.0358, 9.2446, 12.334], [-6.0366, 8.0792, 13.7754], [-3.9995, 2.3166, 12.3158], [-6.1165, 1.0945, 13.8817], [-14.021, 5.7746, 12.3156], [-4.0067, 4.6262, 13.802], [-12.0061, 9.2446, 12.3336], [-14.0209, 8.2189, 13.8814], [-12.0244, 2.3166, 12.3157], [-2.003, 1.1557, 13.8021], [-10.0155, 5.782, 12.3062], [-12.0172, 4.6263, 13.802], [-8.0118, 2.3267, 12.3339], [-9.9079, 1.0946, 13.8811]]}}}, {"form": 2, "energy, eV": {"r²SCAN": 0.81, "PBEsol": 0.74, "RPBE": 0.67}, "in r²SCAN": {"parts": [{"part": "Al adatom", "height over the top": 1.37, "straight beneath": "Ni, 2.3 down", "neighbours": {"Ni": "1 at 2.33", "Al": "2 at 2.72, 1 at 2.75"}, "moment": 0.23}]}}], "hops, with energies likewise": [{"hop": 1, "from form": 1, "to form": 1, "moves": ["Al goes 2.29 Å, from off the sites to Al's site", "Al goes 2.29 Å, from Al's site to off the sites"], "saddle, eV": {"r²SCAN": 0.73, "PBEsol": 0.61, "RPBE": 0.57}, "r²SCAN Vineyard prefactor from form 1, THz": 12.0}, {"hop": 2, "from form": 2, "to form": 1, "moves": ["Al goes 2.44 Å"], "saddle, eV": {"r²SCAN": 0.81, "PBEsol": 0.74, "RPBE": 0.67}, "note": "Its highest point is an end."}], "directions": {"in any direction": {"the hops in one period of r²SCAN's route, each in some orientation and sense": [1], "limiting hop": {"r²SCAN": 1, "PBEsol": 1, "RPBE": 1}, "migration barrier, eV": {"r²SCAN": 0.73, "PBEsol": 0.61, "RPBE": 0.57, "spread": "0.17 eV, or 26% of their mean size"}, "rates": {"r²SCAN unstable mode, i THz": 2.2, "r²SCAN Vineyard prefactor from form 1, in the fixed cell, THz": 12.0, "log10 of the passages over one such saddle each way, per second, over the number of defects in the lowest form": {"100 °C": {"r²SCAN": 3.2, "PBEsol": 4.8, "RPBE": 5.4, "spread": 2.2}, "300 °C": {"r²SCAN": 6.6, "PBEsol": 7.7, "RPBE": 8.1, "spread": 1.5}, "400 °C": {"r²SCAN": 7.6, "PBEsol": 8.5, "RPBE": 8.8, "spread": 1.2}}}, "log10 of the defect's own diffusion coefficient at 300 °C, in cm²/s": {"r²SCAN": -8.0, "PBEsol": -6.9, "RPBE": -6.5}, "limiting saddle, in r²SCAN": {"moving atoms": [{"element": "Al", "off the straight line": 0.19, "neighbours": {"Ni": "1 at 2.38, 1 at 2.54, 1 at 3.10", "Al": "1 at 2.56, 1 at 2.63, 1 at 2.85, 1 at 3.04"}}, {"element": "Al", "off the straight line": 0.19, "neighbours": {"Ni": "1 at 2.38, 1 at 2.54, 1 at 3.10", "Al": "1 at 2.56, 1 at 2.63, 1 at 2.85, 1 at 3.04"}}], "structure": {"elements, in order": "Al18Ni18Al37Ni18", "positions": [[-10.015, 8.095, 6.5], [-12.018, 6.9386, 8.2115], [-8.012, 4.6257, 6.5], [-10.015, 3.4693, 8.2115], [-6.009, 8.095, 6.5], [-8.012, 6.9386, 8.2115], [-6.009, 1.1564, 6.5], [-8.012, 0.0, 8.2115], [-4.006, 4.6257, 6.5], [-6.009, 3.4693, 8.2115], [-14.021, 8.095, 6.5], [-4.006, 6.9386, 8.2115], [-2.003, 1.1564, 6.5], [-4.006, 0.0, 8.2115], [-12.018, 4.6257, 6.5], [-2.003, 3.4693, 8.2115], [-10.015, 1.1564, 6.5], [0.0, 0.0, 8.2115], [-8.012, 9.2514, 7.5003], [-10.015, 8.095, 8.9226], [-6.009, 5.7822, 7.5003], [-8.012, 4.6257, 8.9226], [-16.024, 9.2514, 7.5003], [-6.009, 8.095, 8.9226], [-4.006, 2.3129, 7.5003], [-6.009, 1.1564, 8.9226], [-14.021, 5.7822, 7.5003], [-4.006, 4.6257, 8.9226], [-12.018, 9.2514, 7.5003], [-14.021, 8.095, 8.9226], [-12.018, 2.3129, 7.5003], [-2.003, 1.1564, 8.9226], [-10.015, 5.7822, 7.5003], [-12.018, 4.6257, 8.9226], [-8.012, 2.3129, 7.5003], [-10.015, 1.1564, 8.9226], [-8.0211, 9.2477, 9.8929], [-10.0328, 8.0556, 11.3625], [-12.0179, 6.9878, 13.2571], [-7.9915, 9.257, 14.6843], [-6.009, 5.7784, 9.8934], [-8.0102, 4.628, 11.3698], [-10.0185, 3.4679, 13.1168], [-6.009, 5.7748, 14.6911], [-16.0148, 9.2477, 9.8929], [-6.009, 8.0795, 11.357], [-7.992, 6.9211, 13.0951], [-16.0443, 9.2571, 14.6842], [-4.0059, 2.3073, 9.8876], [-6.009, 1.1949, 11.365], [-8.0443, 0.0063, 12.8], [-3.9819, 2.2675, 14.6764], [-14.0231, 5.7788, 9.8918], [-4.0077, 4.628, 11.3698], [-6.009, 3.4303, 13.1488], [-14.0609, 5.7453, 14.6829], [-12.018, 9.2649, 9.933], [-14.0032, 8.0556, 11.3625], [-4.0259, 6.9212, 13.0951], [-10.738, 9.7836, 15.2437], [-12.018, 2.3325, 9.8837], [-1.9624, 1.1699, 11.3496], [-3.9736, 0.0063, 12.8001], [-12.018, 2.3208, 14.6726], [-10.0129, 5.7788, 9.8918], [-12.018, 4.6546, 11.3837], [-1.9994, 3.4679, 13.1167], [-9.9751, 5.7453, 14.6829], [-8.0121, 2.3072, 9.8876], [-10.0556, 1.1699, 11.3496], [0.0, 0.0044, 13.1123], [-8.036, 2.2675, 14.6763], [4.7292, -0.6243, 15.2435], [-7.9814, 9.2397, 12.295], [-9.9399, 8.0975, 13.7728], [-6.009, 5.7589, 12.3176], [-8.0015, 4.5972, 13.8017], [-16.0545, 9.2397, 12.295], [-6.009, 8.0953, 13.795], [-3.9987, 2.327, 12.2981], [-6.0089, 1.078, 13.8638], [-14.0149, 5.7876, 12.3213], [-4.0164, 4.5973, 13.8017], [-12.018, 9.2486, 12.4694], [-14.096, 8.0975, 13.7727], [-12.018, 2.3284, 12.3008], [-2.0119, 1.1426, 13.7882], [-10.0211, 5.7876, 12.3214], [-12.018, 4.64, 13.8148], [-8.0192, 2.327, 12.298], [-10.006, 1.1427, 13.7881]]}}}}, "for reference, copper's adatom on (111), calculated alike": {"migration barrier, eV": {"r²SCAN": 0.05, "PBEsol": 0.05, "RPBE": 0.05}, "activation energy, with its formation, eV": {"r²SCAN": 0.94, "PBEsol": 0.99, "RPBE": 0.75}}, "doubts": ["Some of these results are doubtful; see the notes after them."], "notes_on_the_results": {"doubts": ["The search found other magnetic states, lower by up to 0.04 eV in r²SCAN. Their energies are used, but their structures weren't relaxed again. r²SCAN tends to overstate metals' magnetism.", "In r²SCAN the Al adatom on (0001) forms for under 0.15 eV, so in equilibrium this face wouldn't stay as it was cut."]}, "run_times": ["r²SCAN relaxation of the crystal, and its stresses in each functional, in the DFT code (5 atoms): 54 s on 16 vCPUs (AMD EPYC).", "r²SCAN relaxation of the clean face in the DFT code (10 atoms): 13 s on 16 vCPUs (AMD EPYC).", "r²SCAN relaxation (90 atoms): 17 s on 16 vCPUs (AMD EPYC).", "r²SCAN single point, with a search for lower electronic states, in the DFT code, 2 runs (90 to 91 atoms): 262 to 462 s each on 16 vCPUs (AMD EPYC, Intel Xeon 6975P-C).", "PBEsol single point, with a search for lower electronic states, in the DFT code (90 atoms): 84 s on 16 vCPUs (AMD EPYC 9R45).", "RPBE single point, with a search for lower electronic states, in the DFT code (90 atoms): 126 s on 16 vCPUs (Intel Xeon 6975P-C).", "r²SCAN vibrations in the DFT code (90 atoms): 378 s on 16 vCPUs (Intel Xeon).", "search for forms and paths on a learned potential (91 atoms): 242 s on 16 vCPUs (AMD EPYC).", "r²SCAN single points on proposed structures in the DFT code, 2 runs (91 atoms): 8 to 18 s each on one H100.", "r²SCAN relaxation, 2 runs (91 atoms): 11 s each on one H100.", "r²SCAN climbing-image elastic band in the DFT code, 3 runs (91 atoms): 194 to 735 s each on 16 vCPUs (AMD EPYC, Intel Xeon).", "PBEsol single point, with a search for lower electronic states, in the DFT code, 3 runs (91 atoms): 14 to 16 s each on one H100.", "RPBE single point, with a search for lower electronic states, in the DFT code, 3 runs (91 atoms): 15 to 29 s each on one H100.", "r²SCAN single point, with a search for lower electronic states, in the DFT code, 2 runs (91 atoms): 25 to 62 s each on one H100.", "r²SCAN vibrations, for some of the atoms, in the DFT code, 2 runs (91 atoms): 61 to 65 s each on one H100.", "r²SCAN vibrations, for some of the atoms, in the DFT code, 3 runs (91 atoms): 2,412 to 3,720 s each on 16 vCPUs (AMD EPYC, AMD EPYC 9755, Intel Xeon 6975P-C)."]}